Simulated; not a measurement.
{"formula": "La6WO12", "space_group": "R-3", "property": "point defect", "of": {"defect": "N on O's site", "site": ["O", "18f", 0.04, 0.8649, 0.8937]}, "method": {"name": "r²SCAN supercell at one k-point, searched from several starting structures in PBEsol, relaxed in VASP, given its energies by single points in our DFT code, corrected for its size, and set against HSE06's band edges", "program": "VASP 6.6.1 for the supercells' structures, with our DFT code for their energies, our DFT code for the band edges and the permittivity, and pydefect 0.10.1 for the correction", "known_error": "Twenty-four acceptors' levels were 0.26 eV from measured ones on average, and mostly too deep; formation energies were 0.5 eV off for Schottky and Frenkel pairs, nearly all in halides, and a like calculation of neutral oxygen vacancies was 0.8 eV off. All those tests but the oxygen vacancies' had VASP's energies for the supercells, and not our DFT code's. The cells weren't relaxed again in our DFT code, which would usually change the energies only slightly. A capture's relaxation and emission peak are more sensitive to that."}, "notes": ["The remaining notes are on the crystal's structure and ground state.", "In a wide-gap oxide of Ti, V, Nb, Ta, Mo or W, the gap in r²SCAN is typically 0 to 15% below the measured edge of absorption, by our tests."], "caution": "Some of these results are doubtful; see the notes after them.", "values": {"host_band_gap_eV": 4.57, "stable_charges": null, "transition_levels": [{"charges": "+3/+2", "above_valence_band_eV": null, "below_conduction_band_eV": null}, {"charges": "+2/+1", "above_valence_band_eV": null, "below_conduction_band_eV": null}, {"charges": "+1/-1", "above_valence_band_eV": null, "below_conduction_band_eV": null}], "formation_energy_with_fermi_level_at_valence_band_top_eV": {"+3": null, "+2": null, "+1": null, "0": 2.43, "-1": 3.71}, "formation_energy_with_fermi_level_in_mid_gap_eV": 1.42, "growth_for_these_energies": {"favours_the_defect": "most", "chemical_potentials_from_elements_at_0_K_eV": {"N": -1.03, "O": -3.78}, "in_equilibrium_with": ["N₂ gas at 1000 K and 1 bar", "elemental W", "solid La₂O₃ from the Materials Project"]}, "unpaired_electrons": {"+3": null, "+2": null, "+1": 0, "-1": 0}, "capture_of_a_carrier": {"charge_before": 0, "captures": "electron", "zero_phonon_line_eV": 3.29, "relaxation_energy_eV": 1.52, "mean_phonon_energy_meV": 47, "huang_rhys_factor": 32.5, "classical_barrier_to_nonradiative_capture_eV": 0.52, "emission_peak_if_radiative_eV": 1.77, "emission_width_at_300_K_eV": 0.74}}, "structure": {"cell": {"a": 10.305, "c": 9.935}, "sites": [["La", "18f", 0.0477, 0.7916, 0.6487], ["W", "3a", 0, 0, 0], ["O", "18f", 0.0372, 0.8095, 0.4045], ["O", "18f", 0.04, 0.8649, 0.8937]], "relaxed_in": "r²SCAN", "starting_structure": "a calculated one from the Alexandria database"}, "ground_state": {"method": "r²SCAN", "program": "our DFT code", "energy_above_hull_meV_per_atom": 0, "magnetic_order": "none"}, "notes_on_the_results": {"notes": ["Charges from +3 to −1 were calculated, in a supercell of 57 atoms whose images lie 9.9 Å apart. There, at one mean-value k-point, away from Γ, VASP relaxed 19 defect structures with PBEsol, and then, with r²SCAN, the best at each charge that the defect held. A relaxation stops, often at its first step in the second functional, once it is predicted to gain under 4 meV more in the first or 8 meV in the second, and that gain is counted. One that runs out of steps may have up to 50 meV left. The size correction (after Kumagai and Oba) uses a static permittivity of 20 to 29 by axis. Of two sites it is on the one that is lowest at a charge of −1, by 1.38 eV in PBEsol. Its other charges were started only there, and on another site its levels may differ.", "Aligned by the mean electrostatic potential, HSE06's valence-band top lies 0.66 eV below r²SCAN's, and its conduction-band bottom 0.42 eV above r²SCAN's, whose gap is 3.49 eV with the supercell's settings. These values leave out spin–orbit coupling, which narrows the ground state's gap by 0.10 eV. Unless it is said below, a deep level stays put while those edges move, so its depth changes by that edge's shift.", "The formation energies and levels are from single points in our DFT code with r²SCAN, at the same k-point, on the structures that VASP relaxed: the perfect cell's and the defect's at charges of +3, +2, +1, 0 and −1. The elements' energies are our DFT code's too, as the chemical potentials are. The structures, the spins, the orbitals that decide which states count and the relaxation that follows a capture are VASP's. So are r²SCAN's own gap and band edges above, and the energy by which the perfect crystal traps a carrier, which therefore compares only roughly with the energies here.", "At a charge of −1, it has 1 W at 1.78 Å and 3 La at 2.57 to 2.78 Å, where O had 1 W at 1.95 Å and 3 La at 2.56 to 2.77 Å. At a charge of +2, with one unpaired electron and 60% of the atoms' spin on one N, it has 1 O at 1.37 Å, 1 W at 2.04 Å and 1 La at 2.53 Å, where O had 1 W at 1.95 Å and 3 La at 2.56 to 2.77 Å (of which 2 La are now 3.20 to 3.44 Å away), and lies 1.0 Å off the site. At a charge of +3, it has 2 O at 1.41 to 1.51 Å, 1 W at 1.98 Å and 2 La at 2.69 to 2.96 Å, where O had 1 W at 1.95 Å and 3 La at 2.56 to 2.77 Å (of which 1 La is now 3.91 Å away), and lies 1.3 Å off the site.", "At a charge of 0 the defect can capture an electron from the conduction-band bottom, which frees 3.29 eV. The atoms then move, by 4.3 amu^½ Å in mass-weighted distance, and give 1.52 eV to phonons, so the emission peaks at 1.77 eV. Of that relaxation, 0.39 eV is the correction for the cell's size, mostly for the ions' polarisation beyond it. The motion and its forces are only those within the cell. By the forces that set off that motion, the phonons' mean energy is 47 meV, and so the Huang–Rhys factor is 32. That makes the band 0.63 eV wide at half its height in the cold, and 0.74 eV at 300 K. The two states' parabolas cross 0.52 eV up, which is the classical barrier to capture without light. Any error in HSE06's gap passes into these energies. This capture is at the level (0/−1), 1.28 eV above the valence-band top and 3.29 eV below the conduction-band bottom. That isn't among the levels above, since the state at a charge of 0 misses being stable by 0.36 eV where it comes nearest. In that state, with one unpaired electron and 61% of the atoms' spin on one N, it has 1 W at 1.96 Å and 3 La at 2.65 to 2.83 Å, where O had 1 W at 1.95 Å and 3 La at 2.56 to 2.77 Å. Stiff modes rule the phonons' mean energy, so the Huang–Rhys factor is a lower bound. The electron is taken from its band's edge, though by this method it first traps itself in this crystal, by 0.84 eV, which would lower the zero-phonon line by as much. In our tests in GaN, this method's emission peaks were 0.15 to 0.9 eV too low.", "The closed shell at a charge of +1 came out unstable beside a stable open one, from whose structure it wasn't started. So a lower form or spin of it may have been missed, and its energy and levels aren't settled.", "These numbers aren't settled, and are only for information. With the Fermi level at the valence-band top, the formation energy came out at 0.78 eV at a charge of +1.", "N₂ and O₂ are taken as no richer than at 1000 K and 1 bar, and all else is at 0 K. With the Fermi level near enough to the valence-band top, or less than 0.86 eV below the conduction-band bottom, its energy is below zero, so it would form until it had pushed the Fermi level back.", "By this method, the last hole at a charge of +3 is bound hardly more deeply, if at all, than one that traps itself in the perfect crystal, which gains 0.69 eV with its self-interaction avoided. So it may belong or pass to the host, and that charge may not be stable. Its structure at a charge of +1 isn't described here, and may differ by bonds that are broken or made. Only the nearest neighbours are listed, so longer bonds may be left out. In such a compound of W, HSE06's gap may be too wide as well as too narrow, and the levels' depths err with it. The edges' error also passes into the formation energies of charged states, and of those with a shallow or localised carrier.", "With two or more holes, this defect may have a lower structure than the search found, since the atoms around it can then bond or move in more ways than were tried. So the values that this is likeliest to change aren't given, and the others are for the structures that were found."]}, "run_times": {"this_property": ["Our DFT code, r²SCAN single point, 7 runs: from 10 s (19 atoms, 54 k-points) to 72 s (57 atoms, 1 k-point, spin-polarised) on 4 vCPUs, summing to 5.2 min.", "Our DFT code, HSE06 single point with band energies (19 atoms, 3×3×3 k-mesh, bands at 3 k-points): 98 s on 16 vCPUs (AMD EPYC).", "Our DFT code, r²SCAN single point with band energies (19 atoms, 81 k-points, bands at 4 k-points): 17 s on 4 vCPUs (AMD EPYC).", "Our DFT code, r²SCAN DFPT Γ-point phonons, permittivity and Born charges with their ground state (19 atoms, 54 k-points, further k-points of its own for the field's response): 55 s on 16 vCPUs (AMD EPYC).", "pydefect, finite-size charge corrections, 22 runs: 2 to 4 s each on 4 vCPUs, summing to 51 s.", "Its runs, timed or not, include those on the perfect crystal, and any on an element, but not those behind its hull of competing phases."]}}